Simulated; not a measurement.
{"formula": "Bi6MnSe10", "space_group": "R-3m", "property": "magnetic ground state among collinear orders", "method": {"name": "r²SCAN+rVV10", "program": "dft", "known_error": "On insulators without a U in our tests, it told rightly whether a magnet has a net moment or is an antiferromagnet in 124 of 135, missed measured ordered moments by 0.4 μB on average, and gave an order to 9 of 22 that really have none. Its competing phases and elements may have used one too. Put on one zero, their energies agreed within 0.13 meV per atom in nine of ten, but about one magnetic run in fifty ended in another state."}, "notes": ["The moments are spins alone, and a site's is that within a sphere whose radius is about 0.4 of its atom's shortest bond.", "A label such as Se1 counts that element's sites, in the structure's order.", "The ground state leaves out spin–orbit coupling, which may narrow or close its gap.", "Without spin–orbit coupling, the gap in r²SCAN+rVV10 of a compound of Pb, Bi or Po can be far wider than the real one, as it is in PbTe and Bi₂Te₃."], "caution": "Some of these results are doubtful; see the notes after them.", "structure": {"cell": {"a": 4.109, "c": 97.428}, "sites": [["Bi", "6c", 0, 0, 0.2372], ["Bi", "6c", 0, 0, 0.2983], ["Bi", "6c", 0, 0, 0.4694], ["Mn", "3a", 0, 0, 0], ["Se", "6c", 0, 0, 0.051], ["Se", "6c", 0, 0, 0.1161], ["Se", "6c", 0, 0, 0.1811], ["Se", "6c", 0, 0, 0.3478], ["Se", "6c", 0, 0, 0.4133]], "relaxed_in": "r²SCAN+rVV10", "starting_structure": "a guess, made by putting other elements into another crystal's structure, and relaxing or resizing it with learned potentials"}, "values": {"magnetic_order": "ferromagnetic", "kind_of_order_is_decided_in_this_method": false, "net_moment_μB_per_formula_unit": 5.0, "magnetisation_T": 0.12, "site_moments_μB": {"Mn": 4.46, "Se1": 0.03}}, "ground_state": {"method": "r²SCAN+rVV10", "program": "dft", "energy_above_hull_meV_per_atom": 8}, "notes_on_the_results": {"notes": ["The lowest orders that were compared lie within 1 meV per magnetic atom of each other, so in this method the crystal would order only below about 10 K, if at all, unless other pairs of spins couple more strongly.", "The magnetic order is undecided, since the lowest states are too close to rank with confidence. One of them has opposed spins and no net moment, and the values are for another.", "No state is clearly lower than this one, of those found from five collinear starts. With the two compared states relaxed and with the full k-points, the best other state, in which the share of Mn–Mn pairs that are opposed is 2/3 at 4.11 Å and 1/3 at 32.56 Å, lies 0.1 meV per Mn lower. That is so slight that parallel spins are shown by convention.", "Its bands and formation energy have no values with spin–orbit coupling, since the run with it ended with other moments than the run without, which may or may not be the coupling's doing.", "The sizes of their spin moments in μB with the coupling, and in brackets without it, are: Mn 1.36 (4.46), net 1.08 (5.00) per formula unit."]}}